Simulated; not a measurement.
{"formula": "NaGaTe2", "space_group": "I4/mcm", "property": "effective masses", "method": {"name": "r²SCAN+rVV10 without spin–orbit coupling or phonons, as the bare bands' conductivity masses, averaged over each edge's carriers at 300 K", "program": "The DFT code and BoltzTraP2 26.3.1", "known_error": "In our tests against HSE06 with spin–orbit coupling, r²SCAN's mean masses were 8% off for the electrons of 12 semiconductors and 13% off for the holes of nine, which were mostly too light."}, "notes": ["A carrier's mass is the harmonic mean over directions.", "The distance to the next band is the least at one k-point, among the states within 0.1 eV of the edge.", "Spin–orbit coupling on its heavy atoms can change the masses markedly.", "Coordinates of k are in the reciprocal axes of the conventional cell."], "caution": "The crystal's structure or ground state is in some doubt; see the notes after the results.", "structure": {"cell": {"a": 8.159, "c": 6.807}, "sites": [["Na", "4a", 0, 0, 0.25], ["Ga", "4b", 0, 0.5, 0.25], ["Te", "8h", 0.1755, 0.6755, 0]], "relaxed_in": "r²SCAN+rVV10", "starting_structure": "a calculated one from the Materials Project"}, "values": {"electron_mass_mₑ": 0.23, "electron_masses_by_direction_mₑ": {"in the ab plane": 0.24, "along c": 0.21}, "electron_density_of_states_mass_mₑ": 0.22, "effective_density_of_conduction_states_at_300_K_per_cm3": 2.7e+18, "conduction_bottom_at": "zone-boundary point k = (1, 0, 0)", "distance_to_the_next_conduction_band_eV": 2.78, "hole_mass_mₑ": 0.53, "hole_masses_by_direction_mₑ": {"in the ab plane": 0.42, "along c": 1.1}, "hole_density_of_states_mass_mₑ": 1.5, "effective_density_of_valence_states_at_300_K_per_cm3": 4.5e+19, "valence_top_at": "near k = (0.25, 0.25, 0)", "distance_to_the_next_valence_band_eV": 0.21}, "ground_state": {"method": "r²SCAN+rVV10", "program": "dft", "energy_above_hull_meV_per_atom": 0, "magnetic_order": "none"}, "notes_on_the_results": {"notes": ["The remaining notes are on the crystal's structure and ground state.", "An estimate puts this formula's other structure higher. It rests on a stored DFT result in the DFT code's r²SCAN, shifted by a fit to the scale of the DFT code's r²SCAN+rVV10. Only the shift depends on a structure that a learned potential relaxed.", "In r²SCAN+rVV10, a gap as narrow as this crystal's is often half the real one, or less."]}, "run_times": {"this_property": ["r²SCAN+rVV10 single point with band energies (8 atoms, 5×5×5 k-mesh, bands at 30 k-points): 12 s on 4 vCPUs (AMD EPYC).", "r²SCAN+rVV10 single point with band energies, 5 runs (8 atoms, 5×5×5 k-mesh): from 7 s (bands at 254 k-points) to 14 s (bands at 320 k-points) on 16 vCPUs (AMD EPYC), summing to 51 s.", "BoltzTraP2, band interpolation and Boltzmann transport (8 atoms, 5 bands, 655 irreducible k-points): 17 s on 4 vCPUs (AMD EPYC).", "Together these used 16 vCPU-minutes."]}}